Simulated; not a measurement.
{"formula": "Tl3CeSb2Te6", "space_group": "C2/m", "property": "orbital make-up of the electronic states", "method": {"name": "r²SCAN+rVV10, with Löwdin's projections of the states", "program": "our DFT code", "known_error": "In our tests on 61 crystals, our DFT code and VASP agreed within 0.05 eV on a centre and 1 point on a share nine times in ten, but another choice of orbitals often changes a share by 10 to 60% of itself, and typically moves a centre by 0.1 eV, or by 0.3 for an early metal's d and 0.7 for a metal's p."}, "notes": ["Our DFT code projects the states on free atoms' orbitals, made orthogonal by Löwdin's method, and our own script averages over energy, so counts and shares are approximate.", "A shell's centre is the mean energy of the middle 80% of its filled states, over all its element's atoms, and its marks are the means around their 10% and 90% points. Its count includes its share of the bonds, so a formally empty shell has one too.", "The shares of the highest filled and the lowest empty state are means over any states that are degenerate with them. Those within 0.3 eV can differ, since a flatter band nearby can outweigh that state.", "The rest of the states lies in shells that aren't named, such as most elements' outer s, or in no orbital, as between the atoms. Most metals' empty p shells aren't projected on, so their neighbours' counts and shares take in part of that weight.", "The d shell of Ce is wide enough to take in part of the neighbours' states, so its weight in the filled states can be too high.", "The remaining notes are on the crystal's structure and ground state.", "r²SCAN leaves the 4f electron of trivalent Ce at the Fermi level, which can make an insulator a metal. A partly filled 4f shell has several states in r²SCAN, and a calculation can end in one that is up to 0.1 eV per atom above the lowest.", "The ground state's band edges weren't searched for again with spin–orbit coupling, so its gap with that may be too wide. The ground state's two gaps alone don't show whether spin–orbit coupling has inverted the bands.", "Beside the open 4f shell of trivalent Ce, Eu or Yb, the gap in r²SCAN+rVV10 usually opens at the 4f levels, and was 4 to 8 times too narrow in our tests on five oxides.", "With spin–orbit coupling a gap in r²SCAN+rVV10 is usually too narrow, unless the bands are inverted, so it needn't be nearer the real one than the gap without.", "r²SCAN+rVV10 can choose the wrong magnetic order, or give one to a crystal that really has none."], "values": {"filled_shells": {"Tl 6s": {"electrons_per_atom": 1.9, "centre_eV": -5.17, "lower_mark_eV": -6.4, "upper_mark_eV": -1.2}, "Tl 6p": {"electrons_per_atom": 1.1, "centre_eV": null, "lower_mark_eV": null, "upper_mark_eV": -1.4}, "Ce 5d": {"electrons_per_atom": 1.8, "centre_eV": null, "lower_mark_eV": null, "upper_mark_eV": -0.9}, "Ce 4f": {"electrons_per_atom": 1.2, "centre_eV": -0.12, "lower_mark_eV": -1.4, "upper_mark_eV": 0.0}, "Sb 5s": {"electrons_per_atom": 1.9, "centre_eV": -8.93, "lower_mark_eV": -12.3, "upper_mark_eV": -1.8}, "Sb 5p": {"electrons_per_atom": 2.6, "centre_eV": null, "lower_mark_eV": null, "upper_mark_eV": -2.3}, "Te 5s": {"electrons_per_atom": 1.8, "centre_eV": -11.01, "lower_mark_eV": -12.1, "upper_mark_eV": -8.0}, "Te 5p": {"electrons_per_atom": 4.4, "centre_eV": -2.4, "lower_mark_eV": -5.2, "upper_mark_eV": -1.0}}, "shares_within_0.3_eV_of_the_valence_band_top_percent": {"Ce 4f": 97, "Te 5p": 2, "Tl 6s": 1}, "shares_within_0.3_eV_of_the_conduction_band_bottom_percent": {"Tl 6p": 27, "Ce 4f": 27, "Sb 5p": 26, "Te 5p": 9, "Te 5s": 6, "Ce 5d": 1, "Tl 6s": 1, "the rest": 3}, "shares_of_the_highest_filled_state_percent": {"Ce 4f": 99}, "shares_of_the_lowest_empty_state_percent": {"Tl 6p": 42, "Sb 5p": 28, "Te 5s": 13, "Ce 4f": 9, "Te 5p": 5, "the rest": 3}}, "structure": {"cell": {"a": 7.811, "b": 13.485, "c": 8.298, "beta": 108.18}, "sites": [["Tl", "2a", 0, 0, 0], ["Tl", "4g", 0, 0.3382, 0], ["Ce", "2d", 0, 0.5, 0.5], ["Sb", "4h", 0, 0.1666, 0.5], ["Te", "4i", 0.2277, 0, 0.716], ["Te", "8j", 0.2463, 0.3284, 0.7218]], "relaxed_in": "r²SCAN+rVV10", "starting_structure": "a calculated one from the Alexandria database"}, "ground_state": {"method": "r²SCAN+rVV10", "program": "our DFT code", "energy_above_hull_meV_per_atom": 13, "magnetic_order": "antiferromagnetic"}, "notes_on_the_results": {"notes": ["Part of Tl 6p lies far down, among the s bands, which pull its lower mark down to −11.4 eV, and can pull its centre too, which comes out at −4.04 eV, so neither is given as a value.", "Part of Ce 5d lies far down, among the s bands, which pull its lower mark down to −9.9 eV, and can pull its centre too, which comes out at −2.92 eV, so neither is given as a value.", "Part of Sb 5p lies far down, among the s bands, which pull its lower mark down to −9.0 eV, and can pull its centre too, which comes out at −3.98 eV, so neither is given as a value.", "Energies are from the valence-band top, and states are counted down to −12 eV, or −17 for Tl 6s, Tl 6p, Ce 5d, Sb 5s, Sb 5p, Te 5s and Te 5p. A shell may have gaps between its marks, so its centre is a mean and needn't be a level. Weight in a distant band can pull a mark far out, and the centre too.", "These states are calculated without spin–orbit coupling, which would split Ce 4f, Sb 5p, Te 5p and Tl 6p, and could mix or swap the make-up of the band edges."]}, "run_times": {"this_property": ["Our DFT code, r²SCAN+rVV10 single point with density of states (24 atoms, 48 k-points, 280-point k-mesh for the density of states, spin-polarised): 24 min on 16 vCPUs (Intel Xeon)."]}}